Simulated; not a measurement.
{"material": "amorphous SiO₂/largely crystalline HfO₂ with an oxide layer of 75% Sc and 25% Mg", "family": "dipole layers between amorphous silica and largely crystalline hafnia", "design": {"dopant": "Mg", "codopant": "Sc", "share": 75}, "added_cations_1e14_per_cm2": {"Mg": 1.81, "Sc": 5.44}, "method": "Learned potentials made this structure. NEP89 quenched the two films, and PET-MAD relaxed them, and then, with every mass set to 25 u, melted the middle of the stack at 5000 K, held it at 3200 K for 4.5 ps, cooled it to 1400 K in 9 ps and then to 100 K, and relaxed it. r²SCAN at 500 eV (PAW, Γ point, dipole correction) then relaxed it for up to 12 steps, towards 0.12 eV/Å. Atoms tagged 0 stayed where the potentials put them, and those tagged 2 moved as one body. The undoped stacks' and crystalline oxides' values were calculated beforehand in the DFT code, with the same PAW files. A threshold shift is the vacuum step of a blank, which is the same stack with a layer of HfO₂, less this stack's.", "check_against_measurements": "This method missed its check: for six elements, differences between mean shifts were 0.32 V off, where 0.25 was allowed and predicting no change gives 0.44. That supports a large change's direction, and not its size. The other quantities are unchecked. Measured with Sc alone, in other stacks: −0.05 V for a whole film of its oxide, with fixed charge taken out (Adachi et al., ECS Transactions 11(4), 157, 2007).", "limits": "There is no silicon channel, gate metal or fixed charge, and the layer was put at the interface by hand. The potentials have no explicit long-range electrostatics. PET-MAD's energies favour large dipoles more than r²SCAN's do, so it probably exaggerates differences between layers. The slab's free faces can set its gap. The melt's height is fixed by an assumed volume for each oxide, which the added thickness mostly repeats.", "note": "This is one small glass. Its step scatters from glass to glass by 0.6 to 1.2 V, depending on the layer, so only the mean of many is a prediction. A state's shares are as the DFT code divides it among the atoms, and another division would give other shares.", "zero_of_the_shifts": "The blank only adds HfO₂ to HfO₂, which should shift nothing, yet its vacuum step lies 0.26 ± 0.05 V from that of the stack with no layer, for an unknown cause. So the zero of these shifts is unsure by about that much, and those from the blank were mostly more negative than the measured ones. This layer's mean shift is negative from the blank and positive from the stack with no layer, so the calculation doesn't show which way it moves a threshold.", "threshold_shift_of_all_cells_V": {"mean": -0.183, "standard_error": 0.07, "cells": 128, "mean_from_the_stack_with_no_layer": 0.082}, "r2SCAN": {"vacuum_step_hafnia_less_silica_eV": -1.512, "slab_gap_eV": 4.278, "highest_filled_state_shares": {"O": 0.94, "Si": 0.01, "Hf": 0.03, "Sc": 0.03, "Mg": 0.0}, "lowest_empty_state_shares": {"O": 0.39, "Si": 0.0, "Hf": 0.61, "Sc": 0.0, "Mg": 0.0}, "threshold_shift_V": -0.318, "largest_force_left_eV_per_angstrom": 0.12, "dopants": {"Mg": {"effective_coordination_number": 3.85, "oxygen_bond_angstrom": 1.964, "share_of_its_oxygens_on_Si": 0.75, "share_of_its_oxygens_on_Hf": 0.25}, "Sc": {"effective_coordination_number": 5.0, "oxygen_bond_angstrom": 2.065, "share_of_its_oxygens_on_Si": 0.36, "share_of_its_oxygens_on_Hf": 0.64}}, "Si_O_Si_bridges": 43, "oxygens_on_one_Si": 10, "O_O_bonds": 0}, "structure_from_the_learned_potentials": {"cell_angstrom": [10.5, 10.5, 28.0], "elements": "O O Si O O Si O O O O Si Si O Si O O Si Si Si O Si O O O Si Si O O O O Si Si O O O O Si O O O O O Si O Si Si O Si O O O O Si O O O O O O O O Si O Si Si Si O O Si O O O O O Hf O O O O O O Hf Hf Hf Hf O Hf Hf O O O O O O O Hf O Hf O O O O O O Hf O Hf Hf O O Hf O Hf O O O O O Hf Hf Hf O O Hf O O O Hf O O O Hf Hf O O Hf O O O O Hf Hf O O O O Sc O O Sc O O O Sc O O O Sc Sc O Mg Sc Mg", "tags": "1001110011011110011100101001010001101000000101000011000101100111111101012112212121111221111122222121122112221122212211111111222211122122121122221111111111111111111", "positions_angstrom": [[10.099, 6.483, 12.621], [4.109, 6.675, 7.265], [1.584, 4.051, 7.788], [7.61, 8.16, 14.003], [5.94, 4.296, 11.286], [9.934, 4.993, 13.114], [2.352, 7.379, 5.512], [8.678, 5.124, 7.405], [3.54, 2.222, 9.83], [8.794, 3.586, 9.496], [1.629, 8.667, 6.233], [6.324, 2.929, 12.112], [7.603, 0.371, 14.216], [1.666, 8.978, 9.42], [6.488, 9.706, 12.217], [1.655, 8.47, 7.859], [7.398, 9.168, 8.321], [1.497, 2.83, 13.178], [9.429, 10.186, 10.561], [0.814, 4.244, 13.703], [3.836, 0.393, 6.09], [2.869, 3.189, 7.32], [4.031, 9.427, 11.801], [0.127, 3.354, 7.624], [3.634, 7.831, 11.516], [7.943, 5.652, 6.041], [7.91, 9.407, 5.221], [0.155, 9.33, 9.89], [6.96, 10.434, 7.401], [2.456, 7.898, 10.362], [5.672, 6.67, 7.685], [6.789, 10.482, 5.78], [5.194, 10.15, 5.54], [2.48, 10.368, 9.582], [4.093, 9.315, 19.238], [5.534, 3.272, 6.447], [6.748, 9.522, 13.835], [0.074, 8.82, 5.745], [6.182, 8.06, 8.381], [6.534, 6.389, 6.354], [7.602, 4.289, 5.169], [2.514, 9.981, 5.838], [3.943, 3.288, 6.091], [5.174, 0.257, 9.962], [9.007, 8.393, 5.947], [5.25, 10.478, 11.552], [3.984, 0.674, 7.696], [2.973, 6.073, 6.259], [8.116, 2.613, 7.072], [3.692, 1.853, 5.336], [9.501, 3.805, 11.997], [1.556, 4.024, 9.413], [9.042, 3.619, 7.92], [3.614, 4.779, 5.437], [7.008, 1.477, 5.136], [4.905, 6.883, 10.889], [8.846, 6.849, 5.394], [3.132, 7.303, 12.945], [7.534, 2.219, 11.336], [8.65, 8.45, 7.546], [5.913, 5.393, 8.653], [3.776, 0.748, 9.26], [9.716, 1.323, 10.462], [8.991, 2.741, 10.848], [2.77, 3.537, 10.339], [5.217, 5.383, 10.245], [9.374, 9.851, 12.145], [3.752, 4.78, 10.128], [7.038, 2.917, 5.906], [8.063, 9.722, 9.719], [1.665, 5.462, 7.01], [2.3, 3.255, 11.837], [0.509, 5.852, 22.858], [4.78, 2.065, 15.538], [2.658, 4.149, 18.733], [8.149, 7.593, 20.849], [5.429, 0.598, 21.044], [1.531, 5.854, 18.754], [8.194, 2.341, 22.803], [3.925, 7.785, 17.182], [0.504, 2.352, 22.863], [5.357, 9.368, 17.612], [2.581, 7.739, 18.733], [0.277, 5.908, 17.129], [5.125, 5.994, 17.16], [0.502, 9.354, 22.864], [6.901, 4.092, 22.43], [7.992, 7.516, 18.67], [9.276, 9.169, 19.219], [9.42, 2.279, 15.429], [6.804, 9.179, 18.997], [6.759, 5.806, 18.657], [8.149, 4.09, 20.845], [8.193, 9.338, 22.809], [5.428, 4.098, 21.04], [1.651, 7.603, 22.435], [0.179, 0.6, 21.047], [2.578, 0.754, 18.784], [2.899, 7.609, 20.848], [3.954, 0.465, 17.286], [9.635, 0.415, 17.334], [8.149, 0.589, 20.851], [5.428, 7.601, 21.042], [9.087, 2.325, 19.049], [5.224, 2.265, 17.41], [0.176, 7.602, 21.048], [4.313, 2.348, 21.33], [6.9, 7.593, 22.433], [9.345, 4.274, 17.147], [2.577, 2.607, 14.387], [1.649, 0.602, 22.438], [8.198, 5.837, 22.804], [9.564, 2.347, 21.332], [6.531, 0.645, 17.567], [5.752, 2.346, 22.858], [2.945, 9.354, 22.808], [6.935, 3.245, 17.429], [1.442, 2.421, 18.917], [8.081, 4.274, 18.746], [0.628, 9.607, 16.573], [10.403, 2.382, 17.23], [1.567, 9.605, 18.69], [4.042, 4.09, 17.218], [8.2, 0.315, 18.74], [2.9, 4.1, 20.844], [2.95, 5.853, 22.799], [2.947, 2.356, 22.806], [9.566, 5.846, 21.331], [1.081, 7.787, 17.278], [1.39, 6.138, 15.43], [6.613, 5.286, 15.887], [9.562, 9.349, 21.335], [6.898, 0.593, 22.435], [2.331, 9.453, 15.372], [5.756, 5.846, 22.854], [4.317, 5.849, 21.326], [9.327, 5.895, 19.213], [0.178, 4.097, 21.046], [4.032, 5.906, 19.103], [9.069, 7.12, 16.906], [1.654, 4.1, 22.433], [4.312, 9.35, 21.333], [5.751, 9.346, 22.861], [2.899, 0.607, 20.851], [8.863, 5.126, 14.394], [4.107, 2.36, 19.182], [3.111, 0.81, 15.393], [10.135, 9.417, 14.837], [1.508, 1.064, 16.686], [7.757, 6.782, 15.438], [1.383, 3.998, 16.946], [0.578, 1.552, 13.069], [6.49, 7.739, 16.914], [7.869, 3.692, 15.382], [5.26, 1.545, 12.28], [6.705, 3.152, 13.673], [4.008, 5.916, 15.4], [9.579, 0.644, 13.974], [2.857, 7.497, 14.89], [5.383, 9.813, 14.7], [5.944, 1.386, 14.258], [2.595, 4.481, 15.369], [9.562, 8.225, 13.187]]}, "structure_after_r2SCAN": {"cell_angstrom": [10.5, 10.5, 28.0], "elements": "O O Si O O Si O O O O Si Si O Si O O Si Si Si O Si O O O Si Si O O O O Si Si O O O O Si O O O O O Si O Si Si O Si O O O O Si O O O O O O O O Si O Si Si Si O O Si O O O O O Hf O O O O O O Hf Hf Hf Hf O Hf Hf O O O O O O O Hf O Hf O O O O O O Hf O Hf Hf O O Hf O Hf O O O O O Hf Hf Hf O O Hf O O O Hf O O O Hf Hf O O Hf O O O O Hf Hf O O O O Sc O O Sc O O O Sc O O O Sc Sc O Mg Sc Mg", "tags": "1001110011011110011100101001010001101000000101000011000101100111111101012112212121111221111122222121122112221122212211111111222211122122121122221111111111111111111", "positions_angstrom": [[10.24, 6.092, 12.456], [4.109, 6.675, 7.265], [1.584, 4.051, 7.788], [7.702, 7.741, 13.743], [6.018, 4.218, 11.219], [10.061, 4.621, 12.995], [2.352, 7.379, 5.512], [8.678, 5.124, 7.405], [3.723, 2.193, 9.734], [8.823, 3.526, 9.487], [1.629, 8.667, 6.233], [6.339, 2.776, 11.92], [7.643, -0.094, 14.355], [1.689, 8.939, 9.413], [6.368, 9.628, 12.387], [1.655, 8.47, 7.859], [7.398, 9.168, 8.321], [1.529, 2.359, 13.003], [9.428, 10.025, 10.52], [0.881, 3.772, 13.56], [3.836, 0.393, 6.09], [2.869, 3.189, 7.32], [3.965, 9.298, 11.864], [0.127, 3.354, 7.624], [3.639, 7.694, 11.469], [7.943, 5.652, 6.041], [7.91, 9.407, 5.221], [0.164, 9.182, 9.885], [6.96, 10.434, 7.401], [2.5, 7.833, 10.291], [5.672, 6.67, 7.685], [6.789, 10.482, 5.78], [5.194, 10.15, 5.54], [2.454, 10.362, 9.6], [4.199, 8.749, 18.898], [5.534, 3.272, 6.447], [6.799, 9.074, 13.905], [0.074, 8.82, 5.745], [6.182, 8.06, 8.381], [6.534, 6.389, 6.354], [7.602, 4.289, 5.169], [2.514, 9.981, 5.838], [3.943, 3.288, 6.091], [5.139, 0.012, 9.938], [9.007, 8.393, 5.947], [5.187, 10.32, 11.539], [3.984, 0.674, 7.696], [2.973, 6.073, 6.259], [8.116, 2.613, 7.072], [3.692, 1.853, 5.336], [9.488, 3.452, 11.956], [1.614, 3.975, 9.407], [9.042, 3.619, 7.92], [3.614, 4.779, 5.437], [7.008, 1.477, 5.136], [4.964, 6.843, 10.84], [8.846, 6.849, 5.394], [3.144, 7.02, 12.817], [7.453, 2.017, 11.05], [8.65, 8.45, 7.546], [5.913, 5.393, 8.653], [3.799, 0.671, 9.253], [9.72, 1.142, 10.373], [8.962, 2.532, 10.734], [2.834, 3.418, 10.288], [5.244, 5.328, 10.232], [9.303, 9.587, 12.065], [3.772, 4.714, 10.253], [7.038, 2.917, 5.906], [8.027, 9.641, 9.736], [1.665, 5.462, 7.01], [2.3, 2.881, 11.686], [0.619, 5.271, 22.538], [4.904, 1.446, 15.198], [2.758, 3.582, 18.429], [8.259, 7.013, 20.529], [5.539, 0.017, 20.724], [1.655, 5.301, 18.472], [8.304, 1.761, 22.484], [4.004, 7.204, 16.852], [0.614, 1.772, 22.543], [5.47, 8.823, 17.183], [2.698, 7.196, 18.432], [0.377, 5.362, 16.872], [5.24, 5.425, 16.864], [0.612, 8.774, 22.545], [7.012, 3.512, 22.111], [8.079, 6.953, 18.364], [9.388, 8.602, 18.899], [9.557, 1.816, 15.179], [6.918, 8.624, 18.618], [6.862, 5.23, 18.387], [8.259, 3.51, 20.526], [8.304, 8.758, 22.49], [5.538, 3.517, 20.721], [1.761, 7.023, 22.116], [0.289, 0.019, 20.727], [2.694, 0.192, 18.481], [3.009, 7.028, 20.529], [4.035, -0.064, 16.967], [9.702, -0.119, 17.014], [8.259, 0.009, 20.531], [5.538, 7.02, 20.723], [9.191, 1.762, 18.757], [5.321, 1.701, 17.078], [0.287, 7.022, 20.729], [4.423, 1.768, 21.01], [7.01, 7.013, 22.114], [9.438, 3.732, 16.878], [2.645, 2.094, 14.164], [1.759, 0.022, 22.119], [8.308, 5.257, 22.484], [9.675, 1.766, 21.013], [6.606, 0.121, 17.311], [5.862, 1.765, 22.538], [3.055, 8.774, 22.489], [7.031, 2.697, 17.117], [1.545, 1.855, 18.659], [8.169, 3.715, 18.458], [0.708, 9.06, 16.342], [10.514, 1.841, 16.994], [1.666, 9.054, 18.41], [4.12, 3.511, 16.882], [8.287, -0.258, 18.429], [3.01, 3.52, 20.525], [3.06, 5.272, 22.479], [3.057, 1.775, 22.487], [9.677, 5.266, 21.012], [1.189, 7.236, 17.003], [1.554, 5.592, 15.225], [6.754, 4.767, 15.63], [9.673, 8.769, 21.016], [7.008, 0.012, 22.116], [2.404, 8.936, 15.155], [5.866, 5.266, 22.535], [4.427, 5.269, 21.007], [9.442, 5.318, 18.904], [0.289, 3.517, 20.727], [4.153, 5.319, 18.788], [9.178, 6.603, 16.629], [1.764, 3.52, 22.114], [4.422, 8.769, 21.014], [5.862, 8.765, 22.542], [3.01, 0.026, 20.532], [9.041, 4.761, 14.288], [4.225, 1.798, 18.868], [3.162, 0.277, 15.115], [10.224, 8.92, 14.601], [1.586, 0.527, 16.425], [7.847, 6.309, 15.167], [1.463, 3.444, 16.694], [0.628, 1.072, 12.878], [6.595, 7.124, 16.664], [8.056, 3.248, 15.201], [5.233, 1.428, 12.126], [6.877, 2.86, 13.448], [4.172, 5.348, 15.082], [9.638, 0.19, 13.87], [2.992, 6.986, 14.786], [5.535, 8.985, 14.932], [6.188, 1.113, 13.918], [2.732, 3.95, 15.129], [9.644, 7.847, 12.946]]}, "run_times": ["melt and quench of 2 cells with the learned potential PET-MAD, 64 runs (163 atoms): 2,967 to 6,470 s each on 4 vCPUs (AMD EPYC, Intel Xeon).", "r²SCAN relaxation, 128 runs (163 atoms): 99 to 826 s each on 16 vCPUs (AMD EPYC, Intel Xeon).", "HSE06 single point, 4 runs (163 atoms): 669 to 952 s each on 16 vCPUs (Intel Xeon)."]}